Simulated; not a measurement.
{"formula": "Li3USn2Te6", "space_group": "C2/m", "property": "Bader charges", "method": {"name": "r²SCAN+rVV10, with Bader's analysis of the density", "program": "our DFT code", "known_error": "In our tests on over 100 crystals, our DFT code's and VASP's mean charges of an element differed by 0.01 e in the median, and by about 0.3 e at most, in perchlorates, where our DFT code's match a calculation with all the electrons."}, "notes": ["A Bader charge is not an oxidation state: in a salt it's usually smaller, and in an alloy it also counts how the atoms share the space.", "Our own script averages the atoms' charges, and gives any maximum of the density on a bond between two like atoms of a non-metal or metalloid to those atoms.", "The values leave out spin–orbit coupling.", "The remaining notes are on the crystal's structure and ground state.", "A partly filled 5f shell has several states in r²SCAN, and a calculation can end in one that is up to 0.1 eV per atom above the lowest, with another gap and another ranking of the magnetic orders.", "The ground state's moments on uranium are the spins alone, without the orbital moments that spin–orbit coupling brings. The real moments on uranium, and their order, may be quite different, or they may vanish.", "The ground state's band edges weren't searched for again with spin–orbit coupling, so its gap with that may be too wide. The ground state's two gaps alone don't show whether spin–orbit coupling has inverted the bands.", "r²SCAN+rVV10 can choose the wrong magnetic order, or give one to a crystal that really has none."], "caution": "The crystal's structure or ground state is in some doubt; see the notes after the results.", "structure": {"cell": {"a": 7.632, "b": 13.254, "c": 7.307, "beta": 110.32}, "sites": [["Li", "2a", 0, 0, 0], ["Li", "4g", 0, 0.3305, 0], ["U", "2d", 0, 0.5, 0.5], ["Sn", "4h", 0, 0.1667, 0.5], ["Te", "4i", 0.2623, 0, 0.7529], ["Te", "8j", 0.2456, 0.3392, 0.7568]], "relaxed_in": "r²SCAN+rVV10", "starting_structure": "a calculated one from the Alexandria database"}, "values": {"mean_charges_e": {"Li": 0.9, "U": 1.75, "Sn": 0.77, "Te": -1.0}, "mean_basin_volumes_Å3": {"Li": 4.3, "U": 22.3, "Sn": 24.4, "Te": 43.7}}, "ground_state": {"method": "r²SCAN+rVV10", "program": "our DFT code", "energy_above_hull_meV_per_atom": 45, "magnetic_order": "antiferromagnetic"}, "notes_on_the_results": {"notes": ["The remaining notes are on the crystal's structure and ground state.", "In r²SCAN+rVV10, a gap as narrow as this crystal's is often half the real one, or less."]}, "run_times": {"this_property": ["Our DFT code, r²SCAN+rVV10 single point with Bader charges (24 atoms, 140 k-points, spin-polarised): 6.2 min on 16 vCPUs (Intel Xeon)."]}}